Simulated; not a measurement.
{"formula": "Y4AgS2", "space_group": "Cmcm", "property": "electric field gradients and quadrupole couplings", "method": {"name": "r²SCAN", "program": "dft", "known_error": "In our tests on 74 crystals, 83 quadrupole couplings of various elements lay typically 10% from the measured ones, and within 25% four times in five, though small ones can be far off."}, "notes": ["The gradients are for atoms at rest. Vzz is the tensor's principal value of largest size. A coupling is the size of eQVzz/h, for the isotope's tabulated quadrupole moment Q (Stone, IAEA, INDC(NDS)-0833, 2021). A site's number counts its element's sites in the structure's order."], "caution": "Some of these results are doubtful; see the notes after them.", "values": {"sites": {"Y1": {"Vzz_1e21_V_per_m2": 1.08, "asymmetry": 0.03}, "Y2": {"Vzz_1e21_V_per_m2": 1.12, "asymmetry": 0.6}, "Y3": {"Vzz_1e21_V_per_m2": -2.97, "asymmetry": 0.1}, "Ag": {"Vzz_1e21_V_per_m2": -9.04, "asymmetry": 0.34}, "S": {"Vzz_1e21_V_per_m2": -0.34, "asymmetry": 0.99, "isotope": "33S", "quadrupole_coupling_size_MHz": 0.568, "highest_NQR_line_MHz": 0.327}}}, "structure": {"cell": {"a": 3.909, "b": 12.826, "c": 13.656}, "sites": [["Y", "4a", 0, 0, 0], ["Y", "4c", 0, 0.4382, 0.25], ["Y", "8f", 0, 0.2723, 0.6194], ["Ag", "4c", 0, 0.112, 0.25], ["S", "8f", 0, 0.3634, 0.0598]], "relaxed_in": "r²SCAN", "starting_structure": "a calculated one from the Alexandria database"}, "ground_state": {"method": "r²SCAN", "program": "dft", "energy_above_hull_meV_per_atom": 1, "magnetic_order": "none"}, "notes_on_the_results": {"notes": ["At S, a coarser mesh of k-points changes the gradient by 6%.", "By Löwdin's projections, S's p orbital along the axis of Vzz holds 1.57 electrons, and the two across it 1.57 each on average. These counts move charge from anions to cations, so they compare only between sites with like neighbours, and to about 0.03 electron. In our tests an imbalance of under 0.2 electron followed the gradient poorly.", "At Y1, Y2, Y3 and Ag, a coarser mesh of k-points may change the gradient by up to a quarter, or by 0.04 × 10²¹ V/m² where it is small.", "Where the asymmetry is near 1, Vzz's sign and axis say little."]}, "run_times": {"this_property": ["r²SCAN single point with electric field gradients, 2 runs (14 atoms): 13 s (324 k-points) and 16 s (576 k-points) on 16 vCPUs (AMD EPYC).", "r²SCAN single point (14 atoms, 324 k-points): 17 s on 16 vCPUs (AMD EPYC).", "Together these used 12 vCPU-minutes."]}}